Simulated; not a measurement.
{"formula": "CsBaPaO4", "space_group": "I4mm", "property": "electric field gradients and quadrupole couplings", "method": {"name": "r²SCAN", "program": "dft", "known_error": "In our tests on 74 crystals, 83 quadrupole couplings of various elements lay typically 10% from the measured ones, and within 25% four times in five, though small ones can be far off."}, "notes": ["The gradients are for atoms at rest. Vzz is the tensor's principal value of largest size. A coupling is the size of eQVzz/h, for the isotope's tabulated quadrupole moment Q (Stone, IAEA, INDC(NDS)-0833, 2021). A site's number counts its element's sites in the structure's order. The gradients are calculated with harder PAW data than usual, which can change the gradients at elements other than Pa by about a tenth.", "Spin–orbit coupling is left out, which can move the gradients at and beside Pa. In our tests it moved some heavy elements' by next to nothing, and Bi's in Bi₂Se₃ by over half.", "The remaining notes are on the crystal's structure and ground state.", "Few compounds of Pa have been made, so a missing competing phase is likelier than usual.", "Where empty 5f levels set the gap, that in r²SCAN can be far narrower than a hybrid functional's, and we haven't tested it against measurement.", "With spin–orbit coupling a gap in r²SCAN is usually too narrow, so it needn't be nearer the real one than the gap without."], "values": {"sites": {"Cs": {"Vzz_1e21_V_per_m2": -3.38, "asymmetry": 0.0, "isotope": "133Cs", "quadrupole_coupling_size_MHz": 0.28, "highest_NQR_line_MHz": 0.06}, "Ba": {"Vzz_1e21_V_per_m2": -7.39, "asymmetry": 0.0, "isotope": "137Ba", "quadrupole_coupling_size_MHz": 42.2, "highest_NQR_line_MHz": 21.1}, "Pa": {"Vzz_1e21_V_per_m2": -10.9, "asymmetry": 0.0, "Vzz_axis": "along c (towards a neighbouring O)"}, "O1": {"Vzz_1e21_V_per_m2": -0.68, "asymmetry": 0.0, "isotope": "17O", "quadrupole_coupling_size_MHz": 0.422, "highest_NQR_line_MHz": 0.127}, "O2": {"Vzz_1e21_V_per_m2": -2.47, "asymmetry": 0.0, "isotope": "17O", "quadrupole_coupling_size_MHz": 1.53, "highest_NQR_line_MHz": 0.458}, "O3": {"Vzz_1e21_V_per_m2": 1.9, "asymmetry": 0.26, "isotope": "17O", "quadrupole_coupling_size_MHz": 1.17, "highest_NQR_line_MHz": 0.347}}}, "structure": {"cell": {"a": 4.473, "c": 13.9}, "sites": [["Cs", "2a", 0, 0, 0], ["Ba", "2a", 0, 0, 0.3002], ["Pa", "2a", 0, 0, 0.65], ["O", "2a", 0, 0, 0.5], ["O", "2a", 0, 0, 0.7994], ["O", "4b", 0, 0.5, 0.1669]], "relaxed_in": "r²SCAN", "starting_structure": "a calculated one from the Alexandria database"}, "ground_state": {"method": "r²SCAN", "program": "dft", "energy_above_hull_meV_per_atom": 39, "magnetic_order": "none"}, "run_times": {"this_property": ["r²SCAN single point with electric field gradients (7 atoms, 288 k-points, 800 eV cutoff): 69 s on 4 vCPUs (Intel Xeon)."]}}